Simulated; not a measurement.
{"subject": "A step of wet etching: the Si–Si bond of SiH(OSiH₃)₂–SiH₃, attacked in water by water, with 3 further water molecules", "context": "The cluster is a free molecule that stands for one site of silicon's native oxide, with no lattice to hold it. The etchant is met in rinses and every aqueous bath. Clusters and etchants are crossed systematically, so this needn't be a workable etch, and one step's rate isn't a film's etch rate.", "cluster_smiles": "[SiH3]O[SiH:1](O[SiH3])[SiH3:2]", "etchant_smiles": "[OH2:3]", "numbered_atoms": "1 is the centre, 2 leaves it, and 3 or an atom like it attacks. Protons on N, O, S and halogens are free to move, so the names are of the starting forms.", "total_charge": 0, "method": {"search": "A learned potential (OrbMol-v2), with a correction for the solvent that we fitted to DFT, searched at random for the complexes, intermediates and saddles, with protons passing directly or by way of the other molecules. It kept only paths on which the named etchant breaks the named bond, though a water may bind the centre too, and which leave the cluster's other bonds whole. So an attack by another of the molecules, on another bond or on a capping group may be faster. Most of that search ran on a quicker network that we taught to copy the potential, which then refined the lowest. All structures are closed shells, so no path by way of radicals, or of the solid's own electrons and holes, was searched.", "structures_and_vibrations": "B3LYP-D4 in PySCF, in a C-PCM continuum of water with SMD's radii (but at least 2 Å for metals), then converged the lowest candidates, followed each saddle downhill to both its ends by relaxations in short steps, and gave the vibrations, by differences of its forces. Its basis is def2-SVP on H to F, and def2-TZVP on heavier atoms without the main groups' f functions, with diffuse functions on N, chalcogens and halogens. Every structure, vibration and energy here is from DFT or beyond. ", "energies": "Final energies are single points by PySCF, in the def2-TZVPD basis with density fitting, in SMD's continuum of water at 25 °C, with SMD18's radii for Br and I and at least 2 Å for each metal. Elements past Kr have def2's scalar-relativistic core potentials, and there is no other relativity, no spin–orbit coupling and no counterpoise correction. The second continuum is C-PCM, with 1.2 times the van der Waals radii (1.32 Å for H, and at least 2.4 Å for metals) and no surface tensions. The values in a vacuum are on the same structures. There most ions with two or more negative charges don't bind their last electrons, which only the basis holds in. CCSD(T) is a composite estimate of its basis limit in a vacuum, with ωB97M-V's solvation energy added: Hartree–Fock in quadruple zeta, MP2's correlation extrapolated from triple and quadruple zeta (both by PySCF), and Psi4's DLPNO-CCSD(T) less its local MP2 in triple zeta, with its normal cut-offs, but for a tight one on pairs and looser ones on triples. The bases are jun-cc-pV(n+d)Z for H, B to F and Al to Cl, cc-pwCVnZ for the d block, and aug-cc-pwCVnZ less its highest diffuse shell for the heavier p block, with core potentials from Cu on. The d block's outer cores and the heavier p block's d shells are correlated, and other cores are frozen. On 14 small reactions of ours, the local approximation was 0.014 eV (0.6% of their mean size) from canonical CCSD(T) on average, and at most 0.04 eV (3%), and bound every complex a little too weakly.", "charges_and_bond_orders": "Charges, Wiberg's bond orders (both in intrinsic atomic orbitals) and frontier levels are ωB97M-V's in SMD. Atoms are numbered by their lines in that point's own structure, and angles are in degrees.", "free_energies": "A free energy adds to each method's energy the zero-point and thermal terms of a rigid rotor and harmonic oscillator, with Grimme's free-rotor entropy for soft modes, at 1 mol/L. Each state is the lowest arrangement that was found for it, with no symmetry number or entropy of conformers, so values are for one bond. Changes of conformer and of hydrogen bonds, the moves of protons away from an intermediate's centre or within the reactants' and products' complexes, and a metal's uptake of water are all taken to be fast.", "barriers_and_rates": "The barrier is the largest rise in free energy along the path, from the separate reactants, their complex, or any intermediate that is reached before that rise's top. B3LYP-D4, with estimated thermal terms, judges which minima off the path are so reached. But where such a minimum seemed deep enough to raise the barrier, and its way in lay within about 30 kJ/mol of that top, ωB97M-V at 25 °C settles it for all methods. Every method's barrier is along the path that is lowest by ωB97M-V, which needn't be its own lowest. Rates are Eyring's, with no tunnelling or recrossing. The continuum is that of pure water at 25 °C at every temperature, which is a rough stand-in for a hot or concentrated bath, and its own entropy is counted in the energy. Bringing molecules together costs a gas's entropy here, so a barrier from the separate reactants probably grows too fast with temperature, by roughly 15 kJ/mol in 100 K, and these rates give no reliable activation energy."}, "known_errors": "These calculations missed their check against measurements, in every method. On 31 measured rates of molecules in water, ωB97M-V's barriers are 13 kJ/mol (17%) off on average, which is over a hundredfold in rate. It orders 49 of 53 clearly different pairs of molecules' rates rightly, but its differences are about as far off as the measured ones are large. Against 19 etch rates of Si, Ge and their compounds, each taken as one site's barrier, it's 27 kJ/mol (30%) off, and orders only 16 of 21 clear pairs rightly, so it doesn't predict selectivities. Its 22 activation energies are 30 kJ/mol (51%) too low on average. No molecule tested an oxidation, fluoride's attack on Si, or any bond of Si or Ge but Si–O, and nothing tested HfO₂, ZrO₂, a low-k film or any III–V compound but AlN. For Si–Si and Si–H bonds, ωB97M-V's barriers are 4 kJ/mol (5%) off on average against five etch rates of silicon, in baths with no oxidant. In our own tests, three new searches in place of the one, with an earlier and less thorough way of following them up, moved 102 barriers by 4 kJ/mol (6%) on average, 13 of them by over 10, and by at most 26. Converging and vibrating the structures again in a triple-zeta basis on every atom moved 21 smaller cases' barriers by 1.2 kJ/mol (1.4%) on average, and by at most 4. The forces leave out the grid's response. Adding it, on a finer grid, moved 34 structures' free energies by 0.3 kJ/mol on average (0.4% of a typical barrier), and by at most 3.", "separate_reactants": {"about": "The zero of every level is the cluster alone at 1 mol/L, and the etchant together with its waters at 13.8 mol/L, which is pure water's 55.3 shared among such clusters, each in the continuum.", "cluster": {"centre": "Si3", "centre's_charge": 1.24, "centre's_neighbours": [{"atoms": "Si3–Si4", "group": "SiH₃, which leaves", "length_ang": 2.351, "bond_order": 0.93, "charge": 0.31}, {"atoms": "Si3–O2", "group": "O(Si)", "length_ang": 1.641, "bond_order": 0.73, "charge": -1.01, "hydrogen_bonds_accepted": 0, "angle_from_the_leaving_atom": 110}, {"atoms": "Si3–O5", "group": "O(Si)", "length_ang": 1.641, "bond_order": 0.73, "charge": -1.01, "hydrogen_bonds_accepted": 0, "angle_from_the_leaving_atom": 110}, {"atoms": "Si3–H10", "group": "H", "length_ang": 1.479, "bond_order": 0.88, "charge": -0.18, "angle_from_the_leaving_atom": 114}], "highest_filled_eV": -9.711, "lowest_empty_eV": 0.897}, "etchant_with_its_waters": {"molecules": "4 H₂O", "highest_filled_eV": -11.552}}, "mechanism": "associative: the centre takes a new group, and the bond breaks afterwards", "lowest_path_found": [{"point": "the reactants' complex", "molecules": "Si₄H₁₀O₂ + 4 H₂O", "free_energy_at_25_C_kJ_per_mol": {"ωB97M-V": 27.6, "PBE0-D3(BJ)": 25.9, "r²SCAN-D4": 25.7, "LC-ωPBE-D3(BJ)": 27.8, "ωB97M-V in C-PCM": 33.0}, "energy_without_thermal_terms_by_ωB97M-V_kJ_per_mol": -22.8, "centre": "Si3", "centre's_charge": 1.2, "centre's_neighbours": [{"atoms": "Si3–Si6", "group": "SiH₃, which leaves", "length_ang": 2.351, "bond_order": 0.93, "charge": 0.33}, {"atoms": "Si3–O2", "group": "O(Si)", "length_ang": 1.653, "bond_order": 0.72, "charge": -1.0, "hydrogen_bonds_accepted": 1, "angle_from_the_leaving_atom": 111}, {"atoms": "Si3–O4", "group": "O(Si)", "length_ang": 1.651, "bond_order": 0.72, "charge": -1.0, "hydrogen_bonds_accepted": 1, "angle_from_the_leaving_atom": 110}, {"atoms": "Si3–H14", "group": "H", "length_ang": 1.476, "bond_order": 0.89, "charge": -0.16, "angle_from_the_leaving_atom": 114}], "imaginary_modes_counted_as_real_per_cm": ["6i"]}, {"point": "saddle 1", "what": "Between the two ends of its descents, Si3–O7 forms, H22 moves from O7 to O9 and H23 moves from O9 to O8.", "unstable_mode_per_cm": "645i", "that_mode_mostly_changes": ["O9–H23", "O8–H23"], "free_energy_at_25_C_kJ_per_mol": {"ωB97M-V": 82.2, "PBE0-D3(BJ)": 76.2, "r²SCAN-D4": 69.6, "LC-ωPBE-D3(BJ)": 80.2, "ωB97M-V in C-PCM": 92.6}, "energy_without_thermal_terms_by_ωB97M-V_kJ_per_mol": 32.4, "centre": "Si3", "centre's_charge": 1.22, "centre's_neighbours": [{"atoms": "Si3–Si6", "group": "SiH₃, which leaves", "length_ang": 2.352, "bond_order": 0.9, "charge": 0.29}, {"atoms": "Si3–O2", "group": "O(Si)", "length_ang": 1.717, "bond_order": 0.62, "charge": -0.99, "hydrogen_bonds_accepted": 1, "angle_from_the_leaving_atom": 116}, {"atoms": "Si3–O4", "group": "O(Si)", "length_ang": 1.807, "bond_order": 0.48, "charge": -1.04, "hydrogen_bonds_accepted": 0, "angle_from_the_leaving_atom": 87}, {"atoms": "Si3–O7", "group": "OH", "length_ang": 1.824, "bond_order": 0.51, "charge": -0.87, "hydrogen_bonds_accepted": 1, "angle_from_the_leaving_atom": 91}, {"atoms": "Si3–H14", "group": "H", "length_ang": 1.493, "bond_order": 0.84, "charge": -0.22, "angle_from_the_leaving_atom": 128}], "other_changing_bonds": [{"atoms": "O7–H22", "length_ang": 1.475, "bond_order": 0.22}, {"atoms": "O8–H23", "length_ang": 1.208, "bond_order": 0.42}, {"atoms": "O9–H22", "length_ang": 1.048, "bond_order": 0.62}, {"atoms": "O9–H23", "length_ang": 1.211, "bond_order": 0.42}]}, {"point": "intermediate 1", "what": "an adduct", "molecules": "Si₄H₁₁O₃⁻ + H₃O⁺ + 2 H₂O", "free_energy_at_25_C_kJ_per_mol": {"ωB97M-V": 74.8, "PBE0-D3(BJ)": 69.5, "r²SCAN-D4": 64.5, "LC-ωPBE-D3(BJ)": 74.8, "ωB97M-V in C-PCM": 85.4}, "energy_without_thermal_terms_by_ωB97M-V_kJ_per_mol": 19.6, "centre": "Si3", "centre's_charge": 1.23, "centre's_neighbours": [{"atoms": "Si3–Si6", "group": "SiH₃, which leaves", "length_ang": 2.351, "bond_order": 0.9, "charge": 0.29}, {"atoms": "Si3–O2", "group": "O(Si)", "length_ang": 1.867, "bond_order": 0.44, "charge": -0.99, "hydrogen_bonds_accepted": 1, "angle_from_the_leaving_atom": 93}, {"atoms": "Si3–O4", "group": "O(Si)", "length_ang": 1.791, "bond_order": 0.52, "charge": -1.05, "hydrogen_bonds_accepted": 0, "angle_from_the_leaving_atom": 89}, {"atoms": "Si3–O8", "group": "OH", "length_ang": 1.704, "bond_order": 0.67, "charge": -0.87, "hydrogen_bonds_accepted": 1, "angle_from_the_leaving_atom": 120}, {"atoms": "Si3–H14", "group": "H", "length_ang": 1.497, "bond_order": 0.81, "charge": -0.23, "angle_from_the_leaving_atom": 121}], "imaginary_modes_counted_as_real_per_cm": ["15i"]}, {"point": "saddle 2", "what": "Between the two ends of its descents, Si3–Si6 breaks.", "unstable_mode_per_cm": "119i", "that_mode_mostly_changes": ["Si3–Si6"], "free_energy_at_25_C_kJ_per_mol": {"ωB97M-V": 99.5, "PBE0-D3(BJ)": 98.1, "r²SCAN-D4": 92.9, "LC-ωPBE-D3(BJ)": 112.3, "ωB97M-V in C-PCM": 111.2}, "energy_without_thermal_terms_by_ωB97M-V_kJ_per_mol": 45.8, "centre": "Si3", "centre's_charge": 1.55, "centre's_neighbours": [{"atoms": "Si3–Si6", "group": "SiH₃, which leaves", "length_ang": 3.034, "bond_order": 0.31, "charge": -0.2}, {"atoms": "Si3–O2", "group": "O(Si)", "length_ang": 1.692, "bond_order": 0.61, "charge": -1.0, "hydrogen_bonds_accepted": 1, "angle_from_the_leaving_atom": 171}, {"atoms": "Si3–O4", "group": "O(Si)", "length_ang": 1.643, "bond_order": 0.71, "charge": -1.01, "hydrogen_bonds_accepted": 0, "angle_from_the_leaving_atom": 88}, {"atoms": "Si3–O7", "group": "OH", "length_ang": 1.667, "bond_order": 0.7, "charge": -0.86, "hydrogen_bonds_accepted": 1, "angle_from_the_leaving_atom": 85}, {"atoms": "Si3–H14", "group": "H", "length_ang": 1.467, "bond_order": 0.83, "charge": -0.2, "angle_from_the_leaving_atom": 71}]}, {"point": "intermediate 2", "what": "an intermediate with the bond broken and a new group on the centre", "molecules": "Si₃H₈O₃ + SiH₃⁻ + H₃O⁺ + 2 H₂O", "free_energy_at_25_C_kJ_per_mol": {"ωB97M-V": 65.7, "PBE0-D3(BJ)": 65.4, "r²SCAN-D4": 57.1, "LC-ωPBE-D3(BJ)": 80.3, "ωB97M-V in C-PCM": 76.9}, "energy_without_thermal_terms_by_ωB97M-V_kJ_per_mol": 20.9, "centre": "Si3", "centre's_charge": 1.68, "centre's_neighbours": [{"atoms": "Si3–Si6", "group": "SiH₃, which leaves", "length_ang": 4.134, "bond_order": 0, "charge": -0.22}, {"atoms": "Si3–O2", "group": "O(Si)", "length_ang": 1.624, "bond_order": 0.74, "charge": -1.01, "hydrogen_bonds_accepted": 0, "angle_from_the_leaving_atom": 150}, {"atoms": "Si3–O4", "group": "O(Si)", "length_ang": 1.63, "bond_order": 0.73, "charge": -1.02, "hydrogen_bonds_accepted": 0, "angle_from_the_leaving_atom": 79}, {"atoms": "Si3–O9", "group": "OH", "length_ang": 1.644, "bond_order": 0.73, "charge": -0.9, "hydrogen_bonds_accepted": 1, "angle_from_the_leaving_atom": 45}, {"atoms": "Si3–H14", "group": "H", "length_ang": 1.468, "bond_order": 0.84, "charge": -0.2, "angle_from_the_leaving_atom": 94}]}, {"point": "saddle 3", "what": "Between the two ends of its descents, H25 moves from O7 to O9 and H26 moves from O9 to Si6.", "unstable_mode_per_cm": "586i", "that_mode_mostly_changes": ["Si6–H26", "O9–H26"], "free_energy_at_25_C_kJ_per_mol": {"ωB97M-V": 60.9, "PBE0-D3(BJ)": 56.5, "r²SCAN-D4": 47.1, "LC-ωPBE-D3(BJ)": 72.1, "ωB97M-V in C-PCM": 73.9}, "energy_without_thermal_terms_by_ωB97M-V_kJ_per_mol": 25.7, "note": "By ωB97M-V, with the thermal terms, it lies under a neighbouring minimum, and so is no barrier from that side.", "centre": "Si3", "centre's_charge": 1.68, "centre's_neighbours": [{"atoms": "Si3–Si6", "group": "SiH₃, which leaves", "length_ang": 4.068, "bond_order": 0, "charge": -0.11}, {"atoms": "Si3–O2", "group": "O(Si)", "length_ang": 1.63, "bond_order": 0.73, "charge": -1.01, "hydrogen_bonds_accepted": 0, "angle_from_the_leaving_atom": 152}, {"atoms": "Si3–O4", "group": "O(Si)", "length_ang": 1.635, "bond_order": 0.72, "charge": -1.02, "hydrogen_bonds_accepted": 0, "angle_from_the_leaving_atom": 82}, {"atoms": "Si3–O9", "group": "OH", "length_ang": 1.633, "bond_order": 0.77, "charge": -0.92, "hydrogen_bonds_accepted": 1, "angle_from_the_leaving_atom": 44}, {"atoms": "Si3–H14", "group": "H", "length_ang": 1.47, "bond_order": 0.84, "charge": -0.21, "angle_from_the_leaving_atom": 92}], "other_changing_bonds": [{"atoms": "Si6–H26", "length_ang": 1.969, "bond_order": 0.41}, {"atoms": "O7–H25", "length_ang": 1.035, "bond_order": 0.63}, {"atoms": "O9–H25", "length_ang": 1.514, "bond_order": 0.2}, {"atoms": "O9–H26", "length_ang": 1.135, "bond_order": 0.49}], "other_imaginary_modes_counted_as_real_per_cm": ["22i"]}, {"point": "the products' complex", "molecules": "Si₃H₈O₃ + SiH₄ + 3 H₂O", "free_energy_at_25_C_kJ_per_mol": {"ωB97M-V": -107.2, "PBE0-D3(BJ)": -88.0, "r²SCAN-D4": -101.6, "LC-ωPBE-D3(BJ)": -96.4, "ωB97M-V in C-PCM": -101.7}, "energy_without_thermal_terms_by_ωB97M-V_kJ_per_mol": -150.9, "centre": "Si3", "centre's_charge": 1.69, "centre's_neighbours": [{"atoms": "Si3–Si6", "group": "SiH₄, which leaves", "length_ang": 4.679, "bond_order": 0, "charge": 0.56}, {"atoms": "Si3–O2", "group": "O(Si)", "length_ang": 1.627, "bond_order": 0.73, "charge": -1.01, "hydrogen_bonds_accepted": 0}, {"atoms": "Si3–O4", "group": "O(Si)", "length_ang": 1.628, "bond_order": 0.73, "charge": -1.01, "hydrogen_bonds_accepted": 0}, {"atoms": "Si3–O7", "group": "OH", "length_ang": 1.634, "bond_order": 0.76, "charge": -0.91, "hydrogen_bonds_accepted": 1}, {"atoms": "Si3–H14", "group": "H", "length_ang": 1.468, "bond_order": 0.84, "charge": -0.21}]}], "barrier": {"at_25_C_kJ_per_mol": {"ωB97M-V": 99.5, "PBE0-D3(BJ)": 98.1, "r²SCAN-D4": 92.9, "LC-ωPBE-D3(BJ)": 112.3, "ωB97M-V in C-PCM": 111.2}, "range_over_the_methods_kJ_per_mol": 19.4, "that_range_as_percent_of_ωB97M-V's_barrier": 20, "by_ωB97M-V_it_runs": "from the separate reactants to saddle 2", "its_parts_by_ωB97M-V_kJ_per_mol": {"energy_in_a_vacuum": 139.6, "the_continuum": -93.8, "zero_point_energy": 2.8, "thermal_enthalpy": -4.2, "minus_T_times_entropy": 55.0}, "the_same_rise_by_the_structures'_B3LYP-D4_kJ_per_mol": 116.5}, "rates": [{"celsius": 25, "barrier_by_ωB97M-V_kJ_per_mol": 99.5, "log10_of_the_rate_per_second_in_pure_water": {"ωB97M-V": -4.6, "PBE0-D3(BJ)": -4.4, "r²SCAN-D4": -3.5, "LC-ωPBE-D3(BJ)": -6.9, "ωB97M-V in C-PCM": -6.7}}, {"celsius": 80, "barrier_by_ωB97M-V_kJ_per_mol": 109.7, "log10_of_the_rate_per_second_in_pure_water": {"ωB97M-V": -3.4, "PBE0-D3(BJ)": -3.2, "r²SCAN-D4": -2.4, "LC-ωPBE-D3(BJ)": -5.2, "ωB97M-V in C-PCM": -5.1}}, {"celsius": 160, "barrier_by_ωB97M-V_kJ_per_mol": 124.6, "log10_of_the_rate_per_second_in_pure_water": {"ωB97M-V": -2.1, "PBE0-D3(BJ)": -1.9, "r²SCAN-D4": -1.3, "LC-ωPBE-D3(BJ)": -3.6, "ωB97M-V in C-PCM": -3.5}}], "another_path": {"mechanism": "associative: the centre takes a new group, and the bond breaks afterwards", "points": ["the reactants' complex", "saddle 1", "intermediate 1", {"point": "saddle 4", "what": "Between the two ends of its descents, Si3–Si6 breaks, H22 moves from O8 to O7 and H26 moves from O7 to Si6.", "unstable_mode_per_cm": "123i", "that_mode_mostly_changes": ["Si3–Si6"], "free_energy_at_25_C_kJ_per_mol": {"ωB97M-V": 100.8, "PBE0-D3(BJ)": 99.5, "r²SCAN-D4": 94.8, "LC-ωPBE-D3(BJ)": 113.4, "ωB97M-V in C-PCM": 112.7}, "energy_without_thermal_terms_by_ωB97M-V_kJ_per_mol": 48.6, "centre": "Si3", "centre's_charge": 1.56, "centre's_neighbours": [{"atoms": "Si3–Si6", "group": "SiH₃, which leaves", "length_ang": 3.041, "bond_order": 0.3, "charge": -0.21}, {"atoms": "Si3–O2", "group": "O(Si)", "length_ang": 1.685, "bond_order": 0.63, "charge": -1.01, "hydrogen_bonds_accepted": 1, "angle_from_the_leaving_atom": 171}, {"atoms": "Si3–O4", "group": "O(Si)", "length_ang": 1.64, "bond_order": 0.71, "charge": -1.01, "hydrogen_bonds_accepted": 0, "angle_from_the_leaving_atom": 88}, {"atoms": "Si3–O7", "group": "OH", "length_ang": 1.674, "bond_order": 0.68, "charge": -0.85, "hydrogen_bonds_accepted": 1, "angle_from_the_leaving_atom": 84}, {"atoms": "Si3–H14", "group": "H", "length_ang": 1.466, "bond_order": 0.83, "charge": -0.19, "angle_from_the_leaving_atom": 71}], "other_changing_bonds": [{"atoms": "O7–H22", "length_ang": 1.544, "bond_order": 0.17}, {"atoms": "O8–H22", "length_ang": 1.023, "bond_order": 0.66}]}, "the products' complex"], "barrier_at_25_C_kJ_per_mol": {"ωB97M-V": 100.8, "PBE0-D3(BJ)": 99.5, "r²SCAN-D4": 94.8, "LC-ωPBE-D3(BJ)": 113.4, "ωB97M-V in C-PCM": 112.7}}, "net_reaction": {"about": "That bond's reaction with the neutral reagent, between separate molecules in the continuum with no explicit water, each at 1 mol/L but for water, which is pure. Against eight measured equilibria, ωB97M-V's net reactions are 28 kJ/mol (109%) too favourable for the four in which HF replaces a borate's OH, and 6 (47%) off on average for the rest.", "smiles": "O + [SiH3]O[SiH]([SiH3])O[SiH3] >> O[SiH](O[SiH3])O[SiH3] + [SiH4]", "free_energy_at_25_C_kJ_per_mol": {"ωB97M-V": -132.9, "PBE0-D3(BJ)": -111.3, "r²SCAN-D4": -126.8, "LC-ωPBE-D3(BJ)": -117.4, "CCSD(T)": -127.8, "ωB97M-V in C-PCM": -136.9}, "energy_without_thermal_terms_by_ωB97M-V_kJ_per_mol": -119.0}, "other_saddles_or_held_points": {"about": "These are the structures' own B3LYP-D4 energies, with no thermal terms, above the reactants' complex. None is on the paths above.", "list": [{"between": ["the reactants' complex", "intermediate 2"], "is_a_saddle": true, "energy_kJ_per_mol": 86.2, "changing_bonds_ang": ["Si–Si 3.03", "O–H 1.03", "O–H 1.53"]}]}, "starts_in_the_search": 8342, "series": ["SiH–SiH₃, with SiH₃ or OSiH₃ on the centre, in which what changes is the number of OSiH₃ groups on the centre", "SiH(OSiH₃)₂–SiH₃ with each etchant"], "structures_ang": {"the separate cluster": ["Si -0.130 -2.521 0.706", "O -0.187 -1.541 -0.617", "Si -0.222 -0.019 -1.230", "Si -2.047 1.151 -0.322", "O 1.175 0.759 -0.861", "Si 2.127 1.476 0.278", "H 1.213 -2.439 1.330", "H -1.158 -2.097 1.688", "H -0.397 -3.907 0.261", "H -0.267 -0.149 -2.703", "H -3.322 0.463 -0.657", "H -2.097 2.537 -0.858", "H -1.918 1.218 1.158", "H 3.106 2.340 -0.419", "H 1.288 2.294 1.187", "H 2.836 0.436 1.060"], "the reactants' complex": ["Si -1.266 2.801 0.523", "O -0.975 1.292 -0.108", "Si -0.092 0.507 -1.264", "O 1.258 -0.121 -0.551", "Si 2.611 0.360 0.285", "Si 0.524 1.985 -2.986", "O 0.773 -2.942 0.192", "O -1.987 -3.006 -0.043", "O 0.463 -1.682 2.637", "O -1.981 -0.834 1.652", "H -0.413 2.998 1.717", "H -2.695 2.868 0.895", "H -0.945 3.821 -0.504", "H -0.895 -0.646 -1.716", "H 3.321 -0.863 0.712", "H 3.471 1.172 -0.608", "H 2.207 1.167 1.459", "H 1.259 1.232 -4.035", "H -0.683 2.610 -3.588", "H 1.407 3.053 -2.449", "H 1.016 -2.109 -0.250", "H -0.197 -3.031 0.023", "H -2.285 -2.721 -0.920", "H -2.089 -2.206 0.533", "H 0.652 -2.231 1.837", "H 0.419 -2.309 3.375", "H -1.135 -1.084 2.096", "H -1.743 -0.077 1.088"], "saddle 1": ["Si 1.137 1.357 1.861", "O 0.306 0.038 1.286", "Si -1.207 0.065 0.476", "O -1.014 1.836 0.174", "Si -1.917 3.174 0.354", "Si -1.152 -0.203 -1.860", "O -1.457 -1.726 0.711", "O 1.947 -1.898 0.360", "O 0.170 -3.448 -0.133", "O 2.880 -0.772 -1.862", "H 2.230 0.785 2.690", "H 0.298 2.215 2.728", "H 1.759 2.165 0.787", "H -2.390 0.323 1.349", "H -1.031 4.357 0.523", "H -2.809 3.090 1.545", "H -2.782 3.419 -0.834", "H -2.281 0.536 -2.499", "H -1.208 -1.599 -2.388", "H 0.096 0.404 -2.415", "H -1.689 -1.966 1.622", "H -0.582 -2.788 0.181", "H 1.130 -2.733 0.051", "H 1.382 -1.188 0.774", "H 2.323 -1.485 -0.473", "H 0.049 -3.583 -1.087", "H 2.184 -0.200 -2.227", "H 3.627 -0.176 -1.694"], "intermediate 1": ["Si 2.138 0.278 2.002", "O 0.790 0.382 1.062", "Si 0.800 0.161 -0.792", "O 0.809 -0.006 -2.576", "Si 1.960 -0.442 -3.641", "Si -0.465 -1.816 -0.671", "O -2.774 -1.388 2.521", "O 0.010 1.667 -0.917", "O -2.288 2.294 0.342", "O -1.393 0.803 2.213", "H 1.714 0.423 3.417", "H 2.815 -1.035 1.839", "H 3.117 1.347 1.677", "H 2.296 0.136 -0.727", "H 1.395 -0.403 -5.015", "H 3.137 0.471 -3.593", "H 2.462 -1.823 -3.388", "H -0.739 -2.355 0.695", "H 0.209 -2.915 -1.423", "H -1.795 -1.623 -1.323", "H -2.371 -2.087 1.978", "H -3.682 -1.307 2.187", "H -1.937 -0.048 2.307", "H -0.116 1.897 -1.851", "H -1.451 2.147 -0.177", "H -2.303 3.239 0.556", "H -0.472 0.581 1.751", "H -1.866 1.424 1.547"], "saddle 2": ["Si -1.279 -1.360 1.809", "O -1.124 -0.687 0.305", "Si 0.181 -0.609 -0.770", "O 1.087 -1.848 -0.184", "Si 2.662 -2.346 -0.208", "Si 2.178 -0.373 -3.041", "O 0.696 0.924 -0.365", "O 0.043 2.338 1.818", "O -3.073 1.144 -0.243", "O -2.398 2.739 1.582", "H -2.558 -0.865 2.371", "H -0.159 -0.947 2.690", "H -1.317 -2.839 1.723", "H -0.525 -0.807 -2.041", "H 3.588 -1.234 0.107", "H 3.030 -2.965 -1.501", "H 2.762 -3.374 0.858", "H 3.663 -0.335 -3.382", "H 1.782 -1.573 -3.889", "H 1.704 0.724 -3.988", "H -2.731 2.102 0.818", "H 0.327 1.793 1.035", "H 0.249 1.806 2.603", "H -2.430 0.403 -0.112", "H -3.953 0.757 -0.117", "H 1.479 1.196 -0.872", "H -1.349 2.578 1.704", "H -2.534 3.659 1.291"], "intermediate 2": ["Si -2.827 -1.922 1.720", "O -1.236 -2.212 1.408", "Si 0.301 -1.708 1.259", "O 0.493 -0.268 1.999", "Si 0.726 1.359 1.865", "Si 3.328 -0.028 -1.001", "O -2.349 1.132 0.012", "O 0.609 1.577 -2.876", "O 0.610 -1.564 -0.349", "O -0.981 -0.110 -1.780", "H -3.396 -3.137 2.347", "H -3.538 -1.639 0.452", "H -2.964 -0.771 2.643", "H 1.190 -2.688 1.897", "H 2.005 1.712 2.522", "H -0.390 2.052 2.550", "H 0.767 1.760 0.440", "H 3.132 1.174 -1.933", "H 3.976 0.742 0.139", "H 4.595 -0.559 -1.654", "H -2.190 2.090 0.001", "H -1.548 0.405 -1.102", "H 1.510 1.395 -2.536", "H 0.678 1.479 -3.840", "H -3.307 1.034 -0.104", "H 1.542 -1.136 -0.593", "H -0.378 -0.733 -1.241", "H -0.359 0.564 -2.246"], "saddle 3": ["Si -2.743 -2.010 1.953", "O -1.190 -2.233 1.459", "Si 0.314 -1.635 1.265", "O 0.409 -0.180 2.005", "Si 0.644 1.443 1.840", "Si 3.244 -0.005 -1.038", "O -0.997 -0.173 -1.822", "O 0.551 1.439 -3.103", "O 0.608 -1.478 -0.334", "O -2.532 1.317 -0.359", "H -3.642 -2.705 1.004", "H -3.065 -0.561 1.974", "H -2.918 -2.569 3.314", "H 1.269 -2.549 1.909", "H 1.894 1.823 2.538", "H -0.504 2.148 2.458", "H 0.740 1.807 0.407", "H 3.067 1.145 -2.027", "H 3.907 0.773 0.082", "H 4.466 -0.650 -1.663", "H -0.395 0.461 -2.356", "H -1.589 0.402 -1.224", "H 1.450 1.323 -2.734", "H 0.637 1.225 -4.047", "H -0.373 -0.730 -1.213", "H 1.599 -0.996 -0.605", "H -2.704 0.971 0.533", "H -2.148 2.198 -0.216"], "the products' complex": ["Si -1.394 -1.339 2.454", "O 0.034 -1.855 1.822", "Si 1.205 -1.910 0.693", "O 0.603 -2.408 -0.735", "Si -0.526 -2.410 -1.932", "Si -1.915 1.246 -0.790", "O 1.876 -0.429 0.536", "O 1.098 1.888 1.852", "O 1.153 3.196 -0.564", "O 1.975 0.883 -1.748", "H -2.498 -1.627 1.509", "H -1.335 0.121 2.709", "H -1.619 -2.059 3.728", "H 2.209 -2.882 1.145", "H -0.364 -1.197 -2.771", "H -1.887 -2.423 -1.344", "H -0.319 -3.621 -2.758", "H -2.079 2.368 0.165", "H -3.209 0.540 -0.953", "H -1.463 1.761 -2.104", "H 1.338 1.006 1.486", "H -0.911 0.296 -0.262", "H 0.198 1.780 2.194", "H 1.117 2.822 0.352", "H 1.834 3.885 -0.531", "H 1.671 1.769 -1.421", "H 1.920 0.012 -0.367", "H 1.287 0.587 -2.364"], "saddle 4": ["Si -1.099 -1.378 1.939", "O -1.039 -0.806 0.387", "Si 0.219 -0.653 -0.722", "O 1.308 -1.689 -0.065", "Si 2.939 -1.948 -0.054", "Si 2.131 -0.321 -3.063", "O 0.529 0.973 -0.469", "O -0.176 2.426 1.524", "O -3.278 0.689 -0.267", "O -2.625 2.558 1.495", "H -0.054 -0.738 2.774", "H -0.915 -2.849 1.964", "H -2.438 -1.038 2.473", "H -0.458 -1.052 -1.959", "H 3.683 -0.686 0.163", "H 3.400 -2.605 -1.297", "H 3.186 -2.861 1.090", "H 3.581 -0.098 -3.474", "H 1.912 -1.667 -3.737", "H 1.465 0.557 -4.117", "H -2.952 1.885 0.826", "H 0.124 1.840 0.742", "H 0.111 1.991 2.346", "H -2.537 0.065 -0.090", "H -4.086 0.190 -0.071", "H 1.255 1.298 -1.031", "H -1.274 2.490 1.520", "H -2.912 3.428 1.171"]}, "run_times": ["search by a learned potential (OrbMol-v2) plus a model of solvation (28 atoms): 1,390 s on 32 vCPUs (AMD EPYC).", "convergence of saddles, with the descents to their ends, by B3LYP-D4 in C-PCM water, in PySCF, 5 runs (28 atoms): 550 to 814 s each on 8 vCPUs (AMD EPYC, Intel Xeon).", "relaxation of the lowest candidates by B3LYP-D4 in C-PCM water, in PySCF, 4 runs (28 atoms): 406 to 623 s each on 8 vCPUs (AMD EPYC).", "vibrations by B3LYP-D4 in C-PCM water, in PySCF, 8 runs (28 atoms): 495 to 933 s each on 32 vCPUs (AMD EPYC, Intel Xeon).", "search by a learned potential (OrbMol-v2) plus a model of solvation, 3 runs (12 to 16 atoms): 121 to 287 s each on 16 vCPUs (AMD EPYC).", "relaxation of the lowest candidates by B3LYP-D4 in C-PCM water, in PySCF, 5 runs (3 to 16 atoms): 15 to 212 s each on 4 vCPUs (AMD EPYC).", "vibrations by B3LYP-D4 in C-PCM water, in PySCF, 2 runs (14 to 16 atoms): 137 to 169 s each on 16 vCPUs (AMD EPYC).", "vibrations by B3LYP-D4 in C-PCM water, in PySCF, 3 runs (3 to 12 atoms): 7 to 235 s each on 4 vCPUs (AMD EPYC, Intel Xeon).", "search by a learned potential (OrbMol-v2) plus a model of solvation, 2 runs (3 to 5 atoms): 10 to 16 s each on 4 vCPUs (AMD EPYC).", "def2-TZVPD single points in PySCF, in four functionals in SMD water, and in ωB97M-V also in C-PCM and a vacuum, 13 runs (3 to 28 atoms): 18 to 1,169 s each on 4 vCPUs (AMD EPYC, Intel Xeon)."]}